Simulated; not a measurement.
{"title": "Diffusion of In through RhAl, by Rh vacancies", "series": ["Guests in RhAl, on the Rh site", "In in intermetallic compounds, on a host atom's site"], "method": "Plane-wave PAW DFT in our DFT code, in a neutral periodic cell of the ideal crystal, of fixed size, at 0 K, with no zero-point energy or spin–orbit coupling. The learned potential PET-OMat-S 1.0 proposed starting structures, and gives none of the values. r²SCAN relaxed them with quicker settings: a 2×2×2 k-mesh, a smearing of 0.2 eV, coarser grids, larger cores for a host's late metals, and plane waves that fade out around 390 eV. r²SCAN's energies are single points at those structures, on a 8×8×8 mesh (interpolated from a coarser one) with that cutoff at 450 eV and a search for lower electronic and magnetic states, and are extrapolated from a smearing of 0.1 eV to none. PBEsol, RPBE and optB86b-vdW gave single points on the coarse mesh, with spin only where r²SCAN has moments and with those structures stretched to each one's own lattice, and take r²SCAN's correction for the mesh.", "search": "The potential found 6 forms and tried 41 paths between them. r²SCAN then made 7 relaxations, screened the saddles that could matter by single points, and made 4 climbing-image elastic bands, from bent starts. No saddle's vibrations were calculated. The search allows one vacancy, within 5.4 Å of the guest, and at most one host atom on a wrong site, so it leaves out clusters of vacancies. This is diffusion through the perfect lattice, while in a real film grain boundaries are often much faster.", "definitions": "The migration barrier is the highest saddle of the lowest path found on which the guest can travel without end, over the defect's lowest form. The pair has to travel as a whole, so the vacancy must also get round the guest, or leave it and come back. A binding energy is positive where the two attract. The activation energies are the highest saddle over the lone guest on its site, with and without the cost of making the vacancy, and hold at low temperature while few guests are paired. But where a vacancy costs less than the binding energy, most guests on these sites are paired in equilibrium, so the one with equilibrium vacancies counts from the pair, and equals the migration barrier. Clusters aren't allowed for. A guest that prefers another sort of site has to pay that difference too. A removed host atom goes to a reservoir at either of two limits. Each is where the host meets that pure element (face-centred cubic Rh; face-centred cubic Al) or, if that comes first, where the other element's vacancies cost nothing. Each method has its own limits, which are named as in r²SCAN. These are outer bounds, which ignore antisites, the host's other compounds and any that the guest would form. A relaxation volume is by how much the defect would swell a free crystal, and directions are on the conventional cell's three axes.", "known_errors": "Against measurements, the main method's activation energies with equilibrium vacancies, taken at a pure element's chemical potential or midway between the two and not at these records' narrower limits, were 51% off on average (2.25 eV, and at worst 101% too high, for Mo in MoSi₂) for 10 cases in TiC, ZrC, NbC, NiAl, MoSi₂, TiSi₂, CoSi₂ and TiN, and 9 were too high. That misses our mark for the values. The other functionals erred alike. The cell's size and the search's limits explain a part. The rest, which wasn't tested, is probably that real samples are off stoichiometry, and diffuse by clusters of defects or along boundaries. So diffusion in a real film may be many decades faster. The barrier wasn't checked apart from the other terms. In tests, a final mesh 1.6 times as dense moved 9 barriers by 0.01 eV on average (0.4% of their size, and 0.03 eV at most), and 21 vacancies' formation energies by 0.03 eV on average (1.4% of their size, and 0.13 eV at most). Cells of twice the size moved 14 barriers by 0.09 eV on average (3.0% of their size, and 0.39 eV at most), and 12 vacancies' formation energies by 0.07 eV on average (2.3% of their size, and 0.29 eV at most). VASP in our DFT code's place moved 7 barriers by 0.01 eV on average (0.3% of their size, and 0.02 eV at most), and 4 vacancies' formation energies by 0.01 eV on average (0.3% of their size, and 0.02 eV at most). The search can miss a lower path or form. Of 53 routes that a test searched again, twice as hard and with other potentials, 4 ended with a saddle or a resting form over 0.1 eV lower, and 2 with one that much higher, by up to 23% of the barrier. Binding energies are less sure in proportion. The denser mesh moved 7 of them by 0.03 eV on average (9% of their size, and 0.06 eV at most), and the larger cells moved 10 by 0.04 eV (10%, and 0.14 eV at most).", "doubts": ["Some of these results are doubtful; see the notes after them."], "host": {"name": "RhAl", "structure": "CsCl type", "space_group": "Pm-3m (221)", "r²SCAN lattice constants, Å": [2.979, 2.979, 2.979], "r²SCAN bulk modulus, GPa": 213, "supercell": "108 sites, at least 12.64 Å from their images", "formation energy, eV per atom": {"r²SCAN": -1.16, "PBEsol": -1.09, "RPBE": -1.06, "optB86b-vdW": -1.07}, "r²SCAN mean Bader charges, e": {"Rh": -2.15, "Al": 2.15}, "r²SCAN chemical potentials, in eV from the pure elements'": {"Rh-rich (where Al vacancies cost nothing)": {"Rh": -0.2, "Al": -2.13}, "Al-rich (where Rh vacancies cost nothing)": {"Rh": -1.98, "Al": -0.34}}}, "values": {"migration barrier, eV": {"r²SCAN": 3.51, "PBEsol": 3.43, "RPBE": 3.06, "optB86b-vdW": 3.22}, "vacancy's formation energy, eV": {"against pure Rh": {"r²SCAN": 1.98, "PBEsol": 1.94, "RPBE": 1.82, "optB86b-vdW": 1.85}, "Rh-rich (where Al vacancies cost nothing)": {"r²SCAN": 1.78, "PBEsol": 1.94, "RPBE": 1.59, "optB86b-vdW": 1.73}, "Al-rich (where Rh vacancies cost nothing)": {"r²SCAN": 0.0, "PBEsol": 0.0, "RPBE": 0.0, "optB86b-vdW": 0.0}}, "activation energy with equilibrium vacancies, eV": {"Rh-rich (where Al vacancies cost nothing)": {"r²SCAN": 5.0, "PBEsol": 5.08, "RPBE": 4.39, "optB86b-vdW": 4.69}, "Al-rich (where Rh vacancies cost nothing)": {"r²SCAN": 3.51, "PBEsol": 3.43, "RPBE": 3.06, "optB86b-vdW": 3.22}}, "binding energy of the lowest pair, eV": {"r²SCAN": 0.29, "PBEsol": 0.28, "RPBE": 0.25, "optB86b-vdW": 0.27}, "activation energy at a fixed concentration of vacancies, eV": {"r²SCAN": 3.22, "PBEsol": 3.15, "RPBE": 2.81, "optB86b-vdW": 2.96}, "r²SCAN binding energy of a pair 5.16 Å apart, partly with the quicker settings, eV": 0.29, "the path's highest hop that moves the guest": {"in which": "an atom of Al moves 2.42 Å and the guest moves 2.28 Å", "its top over the lowest pair, eV": {"r²SCAN": 1.1, "PBEsol": 1.03, "RPBE": 0.92, "optB86b-vdW": 0.98}}, "directions": "That barrier is for travel in all three dimensions.", "agreement": "r²SCAN, PBEsol, RPBE and optB86b-vdW put the migration barrier from 3.06 to 3.51 eV, a spread of 13% of r²SCAN's value."}, "rates": {"about": "Each is log₁₀ of a rate in s⁻¹, as ν exp(−E/kT) with that functional's energy. ν is 4.1 THz, the frequency in a sine-shaped well of the limiting hop's r²SCAN height, length and mass. That leaves out the entropy and the number of equivalent hops, which can add two or more decades, and an error of 0.1 eV is 0.75 decades at 400 °C.", "one pair's passages over the highest saddle": {"100 °C": {"r²SCAN": -34.9, "PBEsol": -33.7, "RPBE": -28.7, "optB86b-vdW": -30.9}, "400 °C": {"r²SCAN": -13.7, "PBEsol": -13.1, "RPBE": -10.3, "optB86b-vdW": -11.5}, "800 °C": {"r²SCAN": -3.9, "PBEsol": -3.5, "RPBE": -1.8, "optB86b-vdW": -2.5}}}, "the lowest form, in r²SCAN": {"form": "The guest is on a site of Rh, 0.06 Å from its centre. Empty site: Rh (4.2 Å from the guest).", "guest's nearest atoms' distances, Å": {"Al": [2.71, 2.71, 2.71, 2.71, 2.71, 2.71, 2.74, 2.74], "Rh": [2.92, 2.92, 2.94, 2.94, 3.0, 3.0]}, "guest's Bader charge, e": -0.32, "guest's Bader volume, Å³": 18.2, "guest's moment, μB": 0.0, "relaxation volume, Å³": 5.6, "atoms around the guest (x y z from it, Å)": "Al 1.61 1.46 1.61; Al 1.61 -1.46 1.61; Al 1.52 1.56 -1.61; Al 1.52 -1.56 -1.61; Al -1.61 1.56 1.52; Al -1.61 -1.56 1.52; Al -1.60 1.55 -1.60; Al -1.60 -1.55 -1.60; Rh -0.08 0.00 2.92; Rh 2.92 0.00 -0.08; Rh -0.04 2.94 -0.04; Rh -0.04 -2.94 -0.04; Rh -0.04 0.00 -3.00; Rh -3.00 0.00 -0.04"}, "the highest saddle, in r²SCAN": {"on a hop in which": "an atom of Rh moves 3.06 Å", "that atom's nearest atoms' distances, Å": {"Al": [2.29, 2.29, 2.38, 2.38]}, "guest's nearest atoms' distances, Å": {"Al": [2.69, 2.69, 2.7, 2.7, 2.73, 2.73, 2.78, 2.78], "Rh": [2.85, 2.98, 3.01, 3.03, 3.04, 3.04]}, "guest's Bader charge, e": -0.47, "guest's Bader volume, Å³": 19.4, "guest's moment, μB": 0.0, "relaxation volume, Å³": 13.2, "atoms around the guest (x y z from it, Å)": "Al 1.55 -1.61 1.51; Al -1.55 -1.61 1.51; Al 1.83 1.50 1.30; Al -1.83 1.49 1.30; Al -1.59 1.48 -1.65; Al 1.59 1.48 -1.65; Al -1.56 -1.62 -1.64; Al 1.56 -1.62 -1.64; Rh 0.00 2.85 -0.10; Rh 0.00 -2.98 -0.08; Rh 0.00 -0.07 -3.01; Rh 0.00 1.42 2.67; Rh -3.03 -0.10 -0.13; Rh 3.03 -0.10 -0.13"}, "path": {"about": "Energies here are r²SCAN's with the quicker settings, over form A, which is the lowest with the final ones. These hops can be repeated without end, and each round advances the guest by 2.11 Å along [1 1 0] on average.", "forms": {"A": {"energy, eV": 0.0, "form": "The guest is on a site of Rh, 0.06 Å from its centre. Empty site: Rh (4.2 Å from the guest)."}, "B": {"energy, eV": 0.12, "form": "The guest is on a site of Rh, 0.01 Å from its centre. Empty site: Rh (3.0 Å from the guest)."}, "C": {"energy, eV": 0.03, "form": "The guest is on a site of Al, 0.25 Å from its centre. Empty or shared site: Rh (2.3 Å from the guest). An atom of Al (2.7 Å from the guest) stands on a site of Rh."}}, "hops": [{"from": "A", "to": "B", "in which": "an atom of Rh moves 3.06 Å", "top, eV": 3.41}, {"from": "B", "to": "A", "in which": "an atom of Rh moves 3.06 Å", "top, eV": 3.41}, {"from": "A", "to": "C", "in which": "an atom of Al moves 2.42 Å and the guest moves 2.28 Å", "top, eV": 1.08}, {"from": "C", "to": "C", "in which": "an atom of Al moves 2.49 Å and an atom of Al moves 2.49 Å", "top, eV": 1.72}, {"from": "C", "to": "A", "in which": "an atom of Al moves 2.42 Å and the guest moves 2.28 Å", "top, eV": 1.08}]}, "notes_on_the_results": {"doubts": ["In r²SCAN the guest and a vacancy on the Rh sites still attract by 0.29 eV when 5.16 Å apart. If that comes from the cell's size, that site's solution, binding and activation energies are off by up to as much.", "A host atom's hop limits the path, and atoms can take wrong sites well under its top. Cycles with two host atoms on wrong sites weren't tried, so the barrier is an upper bound."]}, "run_times": ["r²SCAN relaxation of the perfect supercell, in our DFT code (108 atoms): 87 s on 16 vCPUs (AMD EPYC).", "r²SCAN single points at the full cutoff, on the fine mesh with a search for lower electronic states, and on the coarse mesh, in our DFT code, 7 runs (107 to 108 atoms): 40 to 49 s each on one H100.", "single points in PBEsol, RPBE, optB86b-vdW, in our DFT code, 4 runs (107 to 108 atoms): 11 to 31 s each on one H100.", "relaxations of a reference crystal or molecule in each functional, in our DFT code, 8 runs (1 to 2 atoms): 5 to 18 s each on 8 vCPUs (AMD EPYC).", "a search for forms and paths with the learned potential PET-OMat-S 1.0, which only proposes structures (107 atoms): 379 s on 8 vCPUs (Intel Xeon).", "a stretch of the search for the lowest path, which is many r²SCAN relaxations and elastic bands, in our DFT code (107 atoms): 57 s on one H100.", "a search for single sites' forms with the learned potential PET-OMat-S 1.0, which only proposes structures, 2 runs (107 to 108 atoms): 36 to 233 s each on 4 vCPUs (AMD EPYC, Intel Xeon).", "r²SCAN relaxations of one site, in our DFT code, 2 runs (107 to 108 atoms): 32 to 48 s each on 8 vCPUs (AMD EPYC, Intel Xeon 6975P-C)."]}